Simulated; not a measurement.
{"material": "amorphous SiO₂/largely crystalline HfO₂ with an oxide layer of 50% Tb and 50% Zr", "family": "dipole layers between amorphous silica and largely crystalline hafnia", "design": {"dopant": "Zr", "codopant": "Tb", "share": 50}, "added_cations_1e14_per_cm2": {"Tb": 3.63, "Zr": 3.63}, "method": "Learned potentials made this structure. NEP89 quenched the two films, and PET-MAD relaxed them, and then, with every mass set to 25 u, melted the middle of the stack at 5000 K, held it at 3200 K for 4.5 ps, cooled it to 1400 K in 9 ps and then to 100 K, and relaxed it. r²SCAN in our DFT code at 500 eV (PAW, Γ point, dipole correction) then relaxed it for up to 12 steps, towards 0.12 eV/Å. Atoms tagged 0 stayed where the potentials put them, and those tagged 2 moved as one body. The undoped stacks' and crystalline oxides' values were calculated beforehand in our DFT code, with the same PAW files. A threshold shift is the vacuum step of a blank, which is the same stack with a layer of HfO₂, less this stack's. The learned potential is poor for open 4f shells, so it melted Y in place of Tb, and only the DFT relaxation tells the two apart. There Tb is trivalent, with its 4f electrons held in the core, so their levels are left out of the gap.", "check_against_measurements": "This method missed its check: for six elements, differences between mean shifts were 0.32 V off, where 0.25 was allowed and predicting no change gives 0.44. That supports a large change's direction, and not its size. The other quantities are unchecked. No measured shift was compared for Tb. No measured shift was compared for Zr.", "limits": "There is no silicon channel, gate metal or fixed charge, and the layer was put at the interface by hand. The potentials have no explicit long-range electrostatics. PET-MAD's energies favour large dipoles more than r²SCAN's do, so it probably exaggerates differences between layers. The slab's free faces can set its gap. The melt's height is fixed by an assumed volume for each oxide, which the added thickness mostly repeats.", "note": "This is one small glass. Its step scatters from glass to glass by 0.6 to 1.2 V, depending on the layer, so only the mean of many is a prediction. A state's shares are as our DFT code divides it among the atoms, and another division would give other shares.", "caution": "Some of these results are doubtful; see the notes after them.", "zero_of_the_shifts": "The blank only adds HfO₂ to HfO₂, which should shift nothing, yet its vacuum step lies 0.26 ± 0.05 V from that of the stack with no layer, for an unknown cause. So the zero of these shifts is unsure by about that much, and those from the blank were mostly more negative than the measured ones.", "threshold_shift_of_all_cells_V": {"mean": -0.348, "standard_error": 0.06, "cells": 125, "mean_from_the_stack_with_no_layer": -0.085}, "r2SCAN": {"vacuum_step_hafnia_less_silica_eV": -2.399, "slab_gap_eV": 4.161, "highest_filled_state_shares": {"Si": 0.03, "O": 0.96, "Hf": 0.0, "Tb": 0.0, "Zr": 0.01}, "lowest_empty_state_shares": {"Si": 0.0, "O": 0.44, "Hf": 0.49, "Tb": 0.01, "Zr": 0.05}, "threshold_shift_V": 0.705, "largest_force_left_eV_per_angstrom": 0.115, "dopants": {"Tb": {"effective_coordination_number": 5.88, "oxygen_bond_angstrom": 2.3, "share_of_its_oxygens_on_Si": 0.36, "share_of_its_oxygens_on_Hf": 0.64}, "Zr": {"effective_coordination_number": 4.64, "oxygen_bond_angstrom": 2.029, "share_of_its_oxygens_on_Si": 0.58, "share_of_its_oxygens_on_Hf": 0.47}}, "Si_O_Si_bridges": 39, "oxygens_on_one_Si": 18, "O_O_bonds": 0}, "structure_from_the_learned_potentials": {"cell_angstrom": [10.5, 10.5, 29.0], "elements": "Si O O O O O Si O O O O O Si Si O Si O O O Si O O O Si O Si Si Si O O Si Si O Si Si Si O O O Si Si O Si O O Si O O O O O Si O Si O O O O Si O Si O Si O O O O O O O O O O O O O O O Hf Hf O O O O O Hf Hf Hf Hf O O O O O O O Hf O Hf Hf O Hf O Hf Hf O O O O O Hf O O O O O O Hf O O O Hf O O Hf Hf O Hf O O Hf O Hf Hf O Hf O O O O O O Hf Hf Tb O O O O O Tb Zr O O Tb O O O O O O Zr Tb Zr Zr O", "tags": "1101111100111111100001001000011101100010000010000010101010100010111001111112221212212121112122112122222122211121121221121211111222122122111222111111111111111111111111", "positions_angstrom": [[1.953, 2.126, 12.664], [0.176, 1.656, 15.79], [5.498, 1.942, 7.642], [8.365, 5.963, 15.742], [6.636, 3.688, 13.908], [3.715, 7.768, 9.778], [2.552, 6.748, 9.319], [3.597, 7.626, 14.286], [8.62, 5.064, 6.543], [3.021, 6.167, 7.849], [5.098, 1.526, 12.155], [7.136, 4.96, 11.515], [5.106, 8.344, 10.346], [7.677, 3.943, 12.64], [1.569, 5.945, 13.128], [9.089, 8.204, 12.427], [6.04, 7.165, 10.962], [2.45, 4.68, 5.64], [6.457, 4.384, 7.871], [3.416, 8.642, 6.104], [3.221, 0.674, 7.282], [7.952, 5.955, 9.196], [1.993, 8.897, 6.9], [6.089, 3.212, 6.82], [7.728, 8.335, 13.327], [8.752, 9.887, 7.165], [2.376, 6.126, 6.334], [6.188, 8.374, 7.654], [5.011, 3.895, 5.817], [3.963, 1.383, 9.72], [2.568, 5.192, 12.113], [4.112, 0.708, 11.199], [9.232, 0.253, 5.865], [7.443, 6.32, 10.707], [1.509, 2.534, 15.537], [0.744, 7.982, 7.426], [3.233, 3.182, 7.635], [9.786, 8.64, 7.337], [1.148, 7.529, 8.964], [7.53, 5.58, 7.658], [8.826, 3.444, 6.444], [0.48, 1.343, 7.483], [0.002, 1.269, 5.923], [3.533, 9.895, 5.073], [2.412, 5.7, 10.551], [3.462, 3.5, 6.036], [7.404, 2.807, 5.972], [4.726, 8.61, 7.037], [8.807, 0.345, 8.484], [3.287, 2.171, 5.129], [1.161, 4.089, 15.673], [3.953, 1.818, 8.184], [0.371, 1.902, 12.776], [2.821, 0.724, 5.676], [10.186, 7.572, 13.439], [9.991, 2.781, 5.516], [9.139, 4.318, 13.112], [9.069, 2.975, 7.986], [6.87, 6.584, 15.736], [6.768, 6.92, 7.236], [9.789, 1.638, 8.543], [0.836, 6.633, 6.496], [4.359, 6.204, 14.185], [7.237, 9.408, 6.991], [4.66, 9.665, 11.188], [10.086, 1.756, 10.113], [5.646, 10.312, 14.637], [3.229, 7.18, 5.422], [1.272, 0.677, 5.162], [8.708, 7.154, 11.264], [7.685, 2.404, 12.017], [6.094, 8.85, 9.172], [3.838, 5.311, 20.3], [9.418, 5.369, 20.134], [8.988, 1.875, 20.305], [10.131, 5.378, 23.878], [2.074, 5.384, 23.917], [7.642, 3.635, 22.109], [0.341, 10.273, 16.275], [0.926, 0.128, 23.498], [2.336, 3.574, 12.053], [10.168, 3.627, 21.92], [2.075, 8.877, 23.917], [8.808, 7.27, 18.308], [4.876, 5.39, 23.859], [10.404, 0.139, 19.855], [3.506, 8.882, 22.382], [2.436, 2.009, 18.685], [6.275, 1.7, 13.685], [3.792, 8.89, 20.219], [4.877, 1.889, 23.86], [1.01, 8.946, 20.045], [10.168, 7.129, 21.921], [4.917, 7.134, 21.9], [1.026, 1.844, 20.152], [6.565, 0.245, 18.003], [8.759, 5.385, 22.405], [5.96, 6.482, 14.399], [8.758, 1.885, 22.404], [0.926, 7.13, 23.499], [7.644, 7.137, 22.109], [6.167, 0.138, 23.492], [4.876, 8.887, 23.856], [2.444, 8.755, 18.543], [0.928, 3.629, 23.499], [2.388, 0.13, 22.099], [4.916, 3.633, 21.904], [1.198, 7.002, 18.54], [6.318, 5.452, 19.638], [3.766, 7.201, 18.162], [6.168, 3.636, 23.492], [9.095, 0.249, 18.297], [1.06, 6.776, 15.793], [7.316, 5.387, 23.922], [3.778, 1.975, 20.187], [2.39, 3.633, 22.102], [10.131, 8.886, 23.876], [7.86, 9.042, 18.108], [5.211, 2.122, 15.483], [2.078, 1.879, 23.917], [6.276, 1.836, 20.04], [6.168, 7.137, 23.489], [2.604, 1.966, 16.631], [3.893, 5.188, 15.444], [4.953, 7.003, 19.755], [10.339, 3.514, 19.808], [3.842, 0.14, 18.23], [3.508, 1.882, 22.385], [7.319, 1.889, 23.927], [7.64, 0.139, 22.11], [5.154, 3.71, 19.771], [7.316, 8.888, 23.923], [3.506, 5.384, 22.384], [5.219, 0.018, 19.682], [2.388, 7.132, 22.097], [8.758, 8.888, 22.403], [8.946, 8.991, 20.196], [1.413, 3.839, 18.62], [3.961, 3.713, 18.046], [4.915, 0.135, 21.903], [10.136, 1.879, 23.873], [10.166, 0.126, 21.918], [10.187, 7.314, 19.793], [7.734, 1.827, 18.65], [2.23, 5.523, 17.221], [4.064, 5.491, 12.747], [2.636, 0.874, 11.879], [6.825, 8.119, 16.374], [8.052, 0.712, 13.873], [9.458, 9.669, 11.846], [7.967, 5.231, 18.115], [5.152, 3.844, 16.41], [6.155, 5.625, 16.846], [6.511, 3.336, 17.965], [10.209, 5.448, 14.481], [9.108, 3.361, 18.23], [2.428, 2.087, 14.236], [6.245, 8.653, 19.397], [9.0, 9.441, 16.218], [0.94, 9.795, 14.476], [2.263, 9.214, 16.53], [9.338, 1.157, 11.893], [3.949, 0.241, 15.955], [1.599, 7.916, 14.336], [7.475, 9.518, 14.798], [1.219, 0.232, 18.23]]}, "structure_after_r2SCAN": {"cell_angstrom": [10.5, 10.5, 29.0], "elements": "Si O O O O O Si O O O O O Si Si O Si O O O Si O O O Si O Si Si Si O O Si Si O Si Si Si O O O Si Si O Si O O Si O O O O O Si O Si O O O O Si O Si O Si O O O O O O O O O O O O O O O Hf Hf O O O O O Hf Hf Hf Hf O O O O O O O Hf O Hf Hf O Hf O Hf Hf O O O O O Hf O O O O O O Hf O O O Hf O O Hf Hf O Hf O O Hf O Hf Hf O Hf O O O O O O Hf Hf Tb O O O O O Tb Zr O O Tb O O O O O O Zr Tb Zr Zr O", "tags": "1101111100111111100001001000011101100010000010000010101010100010111001111112221212212121112122112122222122211121121221121211111222122122111222111111111111111111111111", "positions_angstrom": [[2.106, 2.14, 12.57], [0.44, 1.716, 15.693], [5.498, 1.942, 7.642], [8.635, 6.063, 15.546], [6.816, 3.75, 13.955], [3.743, 7.8, 9.793], [2.589, 6.777, 9.298], [3.847, 7.665, 14.066], [8.62, 5.064, 6.543], [3.021, 6.167, 7.849], [5.138, 1.566, 12.129], [7.257, 5.075, 11.584], [5.15, 8.352, 10.346], [7.814, 4.013, 12.64], [1.82, 5.941, 13.03], [9.298, 8.279, 12.302], [6.119, 7.217, 10.979], [2.45, 4.68, 5.64], [6.457, 4.384, 7.871], [3.416, 8.642, 6.104], [3.221, 0.674, 7.282], [7.967, 5.95, 9.192], [1.993, 8.897, 6.9], [6.089, 3.212, 6.82], [8.002, 8.365, 13.299], [8.752, 9.887, 7.165], [2.376, 6.126, 6.334], [6.188, 8.374, 7.654], [5.011, 3.895, 5.817], [4.019, 1.374, 9.711], [2.785, 5.173, 12.001], [4.184, 0.701, 11.174], [9.232, 0.253, 5.865], [7.527, 6.392, 10.696], [1.754, 2.61, 15.409], [0.744, 7.982, 7.426], [3.233, 3.182, 7.635], [9.786, 8.64, 7.337], [1.171, 7.543, 8.97], [7.53, 5.58, 7.658], [8.826, 3.444, 6.444], [0.48, 1.343, 7.483], [0.002, 1.269, 5.923], [3.533, 9.895, 5.073], [2.52, 5.668, 10.471], [3.462, 3.5, 6.036], [7.404, 2.807, 5.972], [4.726, 8.61, 7.037], [8.807, 0.345, 8.484], [3.287, 2.171, 5.129], [1.419, 4.166, 15.501], [3.953, 1.818, 8.184], [0.522, 2.017, 12.733], [2.821, 0.724, 5.676], [10.48, 7.649, 13.214], [9.991, 2.781, 5.516], [9.312, 4.292, 13.043], [9.069, 2.975, 7.986], [7.133, 6.679, 15.566], [6.768, 6.92, 7.236], [9.789, 1.638, 8.543], [0.836, 6.633, 6.496], [4.624, 6.248, 13.991], [7.237, 9.408, 6.991], [4.742, 9.671, 11.21], [10.124, 1.802, 10.098], [5.858, 10.328, 14.434], [3.229, 7.18, 5.422], [1.272, 0.677, 5.162], [8.818, 7.251, 11.156], [7.739, 2.488, 11.979], [6.116, 8.865, 9.166], [4.305, 5.405, 20.078], [9.867, 5.464, 19.932], [9.448, 1.96, 20.074], [10.628, 5.478, 23.656], [2.571, 5.484, 23.695], [8.139, 3.736, 21.887], [0.642, 10.336, 16.164], [1.423, 0.228, 23.276], [2.557, 3.556, 11.941], [10.665, 3.728, 21.698], [2.572, 8.978, 23.695], [9.286, 7.364, 18.08], [5.372, 5.49, 23.637], [10.862, 0.246, 19.64], [4.003, 8.983, 22.16], [2.879, 2.109, 18.496], [6.423, 1.725, 13.574], [4.255, 8.998, 20.007], [5.374, 1.989, 23.638], [1.451, 9.037, 19.841], [10.665, 7.23, 21.699], [5.414, 7.235, 21.678], [1.484, 1.957, 19.959], [7.03, 0.323, 17.807], [9.256, 5.486, 22.183], [6.215, 6.568, 14.234], [9.255, 1.986, 22.183], [1.423, 7.231, 23.277], [8.141, 7.238, 21.887], [6.664, 0.238, 23.27], [5.373, 8.987, 23.634], [2.88, 8.825, 18.356], [1.424, 3.73, 23.278], [2.885, 0.23, 21.877], [5.413, 3.733, 21.682], [1.657, 7.064, 18.37], [6.773, 5.532, 19.4], [4.207, 7.299, 17.954], [6.665, 3.737, 23.27], [9.571, 0.318, 18.059], [1.346, 6.854, 15.621], [7.813, 5.488, 23.7], [4.262, 2.037, 19.97], [2.887, 3.733, 21.88], [10.628, 8.986, 23.655], [8.296, 9.116, 17.941], [5.432, 2.108, 15.36], [2.574, 1.979, 23.695], [6.749, 1.951, 19.801], [6.665, 7.238, 23.267], [2.887, 2.093, 16.467], [4.21, 5.23, 15.254], [5.411, 7.092, 19.523], [10.778, 3.616, 19.585], [4.272, 0.224, 17.962], [4.004, 1.982, 22.163], [7.815, 1.989, 23.705], [8.137, 0.239, 21.888], [5.613, 3.804, 19.522], [7.812, 8.989, 23.701], [4.003, 5.485, 22.163], [5.647, 0.132, 19.423], [2.884, 7.233, 21.876], [9.255, 8.988, 22.181], [9.399, 9.09, 19.98], [1.85, 3.947, 18.423], [4.402, 3.766, 17.833], [5.412, 0.236, 21.682], [10.632, 1.98, 23.651], [10.663, 0.226, 21.696], [10.636, 7.398, 19.578], [8.189, 1.92, 18.409], [2.626, 5.594, 17.0], [4.301, 5.485, 12.582], [2.696, 0.83, 11.82], [7.124, 8.192, 16.244], [8.251, 0.817, 13.806], [9.593, 9.773, 11.757], [8.391, 5.332, 17.843], [5.566, 3.899, 16.146], [6.458, 5.72, 16.69], [6.958, 3.401, 17.675], [10.477, 5.503, 14.301], [9.552, 3.46, 18.011], [2.651, 2.097, 14.116], [6.686, 8.744, 19.205], [9.316, 9.494, 16.025], [1.29, 9.9, 14.363], [2.548, 9.22, 16.384], [9.456, 1.26, 11.897], [4.087, 0.289, 15.655], [1.856, 7.982, 14.158], [7.711, 9.601, 14.704], [1.665, 0.341, 18.049]]}, "notes_on_the_results": {"known_limit": "Where our DFT code holds a lanthanide's 4f shell in the core, it uses pslibrary's PAW files with an added f projector. That projector was set by agreement with VASP, so a repeat in VASP isn't wholly independent. "}, "run_times": ["melt and quench of 2 cells with the learned potential PET-MAD, 64 runs (166 atoms): 2,493 to 5,575 s each on 4 vCPUs (AMD EPYC, Intel Xeon).", "r²SCAN relaxation in our DFT code, 127 runs (166 atoms): 112 to 939 s each on 16 vCPUs (AMD EPYC, Intel Xeon).", "HSE06 single point in our DFT code, 4 runs (166 atoms): 434 to 899 s each on 16 vCPUs (AMD EPYC, Intel Xeon)."]}